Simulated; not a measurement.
{"property": "core-level binding energies and their shifts (XPS)", "surface": "hydroxylated α-Al₂O₃(0001), with 15.3 bridging OH per nm²", "species": "SiH2 (silylene), adsorbed whole. Its Si is bonded to 1 O of the surface.", "structure_from": "r²SCAN+rVV10 in our DFT code relaxed it, after a search with a learned potential. It's the lowest structure found in which the adsorbate stays whole, and its reactions, which may lead lower, weren't searched for. In that functional it lies at -1.99 eV from the clean slab and the free adsorbate.", "series": ["Core levels after adsorption of SiHx on hydroxylated α-Al₂O₃(0001), with 15.3 bridging OH per nm², changing the number of H", "Core levels after adsorption of SiH2 on hydroxylated crystalline oxides, changing the oxide", "Core levels after adsorption of SiH2 on the metals, nitrides and oxides that meet in selective deposition, changing the surface", "Core levels after adsorption of SiH2 on α-Al₂O₃(0001), changing how the surface is ended"], "slab": "The slab was cut from the bulk crystal, with 4 Al–O₃–Al layers, of which the lowest is held. Each outer Al was replaced by three H. Its back is bare and relaxed. Here its cell has 49 Al, 84 O, 23 H and Si in all, on 1.37 nm², which makes 0.73 of the added species per nm².", "definition": "A binding energy is the energy that takes one electron out of that atom's core shell, with the other electrons relaxed and the nuclei held, as in the main line of an X-ray photoelectron spectrum (XPS). It counts from the clean face's vacuum level, with the substrate's own lines held where they are on the clean face, as spectra are aligned in practice. A measured spectrum counts from the sample's Fermi level, and so lies several eV lower, so it's the distances between the lines here, the substrate's included, that compare with one. A shift is this line less the other, so that a positive one is a higher binding energy. Its initial-state part is the change in the depth of the shell's Kohn–Sham level without a hole, and its final-state part is the rest, which is negative where the hole is better screened. Satellites, multiplets and vibrations are left out.", "method": "Plane-wave PAW DFT in VASP 6.6.1, in r²SCAN, HSE06 and PBEsol, all on that one structure, with a cutoff of 450 eV, real-space projectors, Gaussian smearing of 0.05 eV, the Γ point, and the Coulomb kernel cut off across the vacuum. The PAW files are Al_GW, O, H and Si_GW. Each energy is the difference of two self-consistent total energies, with and without the hole (ΔSCF). The hole is spherical and has no spin, and the rest of the core is frozen. The runs have no spin. The electron leaves the slab. Our own classical correction turns the thin slab, with a hole in every cell, into a thick solid with one hole. It treats the hole as a charge in a layered dielectric (after Komsa and Pasquarello, Phys. Rev. Lett. 110, 095505, 2013), whose permittivity is the slab's own answer to a field in r²SCAN. With a hole the bands' fillings are held, with few or no empty bands, so VASP's warnings of too few bands and of their order are expected. The energy is minimised until a step gains under 3 meV, or for at most 16 steps (twice, if those still gain over 30), in PBEsol from the ground state's orbitals, and then in each other functional from the last one's. That aims at the state which grows out of the ground state, though where the hole pulls an empty level down, electrons can drift into it. Charges are Bader's, from critic2, and count the hole's own. They're only a rough guide to a shift, since a hole makes its atom's basin swell, and the border between two atoms of one element moves easily. So a species' gain of Bader electrons overstates what the hole draws from the slab, most of all where its atom is bonded to the surface. A bond here is a distance within about 0.4 Å of the sum of two covalent radii.", "scale": "The calculation gives only differences, so each functional is made to match one measured line of each element, which no shift depends on: Si 2p3/2 at 107.1 eV in SiH4 gas (our estimate from the 107.3 eV that Ozaki et al., 2016 give for Si 2p, which we take for the doublet's centre); O 1s at 539.9 eV in H2O gas (as given by Ozaki et al., 2016); Al 2p3/2 at 72.7 eV from the Fermi level in aluminium (as given by Preobrajenski et al., 2021), with HSE06 made to match r²SCAN on AlCl3 gas instead. ", "known_errors": "Our lab check was on OH, water and small molecules on oxides, half of them on TiO₂. r²SCAN missed 14 measured shifts between two lines of one element in one sample by 0.30 eV on average, or 11% of their mean size (HSE06 by 0.31 eV and PBEsol by 0.29 eV), and by 1.1 at most, and had the right sign in 14 of the 14 of 0.2 eV or more. It missed 4 distances between lines of unlike elements by 0.34 eV on average, or 0.16% (HSE06 by 0.26 eV and PBEsol by 0.53 eV), and by 0.5 at most. That met our own marks. It had no case like this one, with such a species on this sort of substrate, so these values' errors may be larger. The scale of Al is set in a metallic crystal, and carries over to other materials less well. On such scales r²SCAN's binding energies of gases were off from measurements by -0.1 to +0.1 eV for Sn, -1.2 to -0.3 eV for Ti, -1.1 to -0.3 eV for Cr, +0.3 to +0.4 eV for Fe and +0.2 to +0.9 eV for Co (at most 0.3%), and no other element was tested. A distance between such a line and another element's has that error too, and shifts between like compounds should be surer. On the molecules by which we chose the PAW files, r²SCAN's shifts differed on average from those of all-electron PySCF, whose whole core relaxes, by 0.18 eV for Si (7%; 6 molecules; 0.11 eV in the final-state part alone), 0.03 eV for O (2%; 8 molecules; 0.05 eV in the final-state part alone) and 0.15 eV for Al (6%; 6 molecules; 0.09 eV in the final-state part alone). In tests on a few insulators and semiconductors, a line moved by 0.03 eV on average and 0.16 at most with the holes twice as far apart, at the same coverage (21 holes, in PBEsol); by 0.03 eV on average and 0.10 at most with a thicker slab (9 holes, in PBEsol); by 0.01 eV on average and 0.08 at most with a finer k-mesh (15 holes, in PBEsol); by 0.03 eV on average and 0.13 at most with a cutoff of 600 eV and exact projectors (9 holes, in r²SCAN). Between our thin slabs of one compound, the distance of the substrate's own lines from each other varies by up to about 0.4 eV (0.7 in SrTiO₃). No shift of a surface species from a free molecule was checked against measurements, and such a one also has the error of the face's vacuum level. The lines are for this coverage, and include the field of the species in the other cells. In three PBEsol tests outside metals, a quarter of the coverage moved a line by 0.14 to 0.37 eV, or 14 to 27% of the species' change to the vacuum level. A line also depends on its structure: bonds 0.02 Å shorter moved one molecule's Hf 4f by 0.22 eV.", "substrate": {"about": "Its own lines are of a hole on one atom near the clean slab's middle, which is only 4 Å under its outermost atoms, moved by their initial-state shifts to the mean of that element's atoms there.", "binding_energy_eV": {"Al 2p3/2": {"r²SCAN": 77.52, "HSE06": 77.42, "PBEsol": 77.28}, "O 1s": {"r²SCAN": 534.24, "HSE06": 534.16, "PBEsol": 534.34}}, "standard_deviation_of_those_atoms'_levels_in_r²SCAN_eV": {"Al": 0.13, "O": 0.04}, "electronic_permittivity_in_the_slab's_middle_in_r²SCAN": 3.1, "change_of_the_vacuum_level_from_the_clean_face's_in_r²SCAN_eV": 0.74}, "lines": [{"line": "Si 2p3/2", "atom": "Si1", "which_is": "Si in SiH2, bonded to 2 H, and to O of the surface", "atoms_like_it_with_itself": 1, "bond_lengths_ang": {"H": [1.52, 1.53], "surface O": [1.87]}, "height_over_the_clean_face's_outermost_heavy_atom_ang": 1.9, "binding_energy_eV": {"r²SCAN": 104.13, "HSE06": 104.17, "PBEsol": 104.22}, "shifts": [{"from": "free SiH2's Si bonded to 2 H", "eV": {"r²SCAN": -4.15, "HSE06": -4.13, "PBEsol": -4.2}, "initial-state_part_in_r²SCAN_eV": -2.15, "final-state_part_in_r²SCAN_eV": -2.0}], "in_r²SCAN": {"bader_charge_without_and_with_the_hole_e": [1.44, 1.22], "species'_gain_of_bader_electrons_with_the_hole": 0.36, "correction_for_the_hole's_images_already_included_eV": 2.41}}, {"line": "O 1s", "atom": "O2", "which_is": "surface O bonded to H and 2 Al, and to Si of the species", "atoms_like_it_with_itself": 1, "bond_lengths_ang": {"H": [0.99], "Al": [1.9, 2.15], "species Si": [1.87]}, "hydrogen_bonds": ["donated to O, 1.91 Å from the H", "donated to O, 2.08 Å from the H"], "height_over_the_clean_face's_outermost_heavy_atom_ang": 0.1, "binding_energy_eV": {"r²SCAN": 536.66, "HSE06": 536.56, "PBEsol": 536.63}, "shifts": [{"from": "the substrate's own line", "eV": {"r²SCAN": 2.42, "HSE06": 2.4, "PBEsol": 2.29}, "initial-state_part_in_r²SCAN_eV": 2.07, "final-state_part_in_r²SCAN_eV": 0.35}], "in_r²SCAN": {"bader_charge_without_and_with_the_hole_e": [-1.58, -1.0], "correction_for_the_hole's_images_already_included_eV": 2.25}}], "agreement_of_the_functionals": {"shifts_whose_sign_they_agree_on": 2, "shifts_whose_sign_they_disagree_on": 0, "their_mean_span": "0.10 eV, or 3% of the shifts' mean size"}, "clean_face's_top_atoms'_binding_energies_in_r²SCAN_eV": ["O bonded to H and 2 Al, 0.0 Å deep: 535.89", "O bonded to 4 Al, 2.2 Å deep: 534.48"], "structure": {"about": "In Å, with z along the outward normal. The atoms with lines are numbered, and the rest of the species and the slab's nearest atoms follow.", "cell_ang": [[12.576, 0.0, 0.0], [-6.288, 10.891, 0.0], [0.0, 0.0, 19.0]], "atoms": ["Si1 0.00 0.00 0.00", "O2 0.32 -0.01 -1.84", "H 1.27 0.79 0.32", "H 0.64 -1.36 0.29", "H 1.11 0.57 -1.98", "Al 0.61 -1.59 -2.87", "Al -1.24 0.54 -3.21", "H 2.24 -1.82 -1.07", "H -0.18 -2.90 -1.09", "H -1.31 1.74 -1.06", "H 1.41 2.77 -1.07", "H -2.16 -0.21 -1.08", "H 3.26 0.23 -1.08", "O -1.44 1.98 -2.00", "O -0.77 -1.06 -4.07", "O -2.34 -0.44 -2.01", "O 1.71 -0.59 -4.08", "O 2.14 -2.03 -2.00", "O 3.02 0.45 -1.98", "O -0.53 -2.65 -1.95", "O -0.02 1.65 -4.08", "O 1.24 2.64 -2.00", "Al -0.31 3.12 -2.82", "Al 3.32 -1.05 -3.16", "Al 1.51 1.04 -4.95"]}, "run_times": ["the ground state of a slab in VASP, in PBEsol and then r²SCAN and then HSE06, with its answer to a field (157 atoms): 1,301 s on 16 vCPUs (AMD EPYC).", "a core hole of a slab in VASP, in PBEsol and then r²SCAN and then HSE06, 2 runs (157 atoms): 899 to 988 s each on 16 vCPUs (AMD EPYC)."]}